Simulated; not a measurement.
{"formula": "AuSnF6", "space_group": "P-1", "property": "one free layer's structure and bands, and the energy to peel it off the crystal", "method": {"name": "r²SCAN+rVV10, with HSE06 for the gap that is marked so", "program": "dft", "known_error": "Layers with moments or a Hubbard U are all but untested against measurement, and in our tests of r²SCAN+rVV10 on others its exfoliation energies lay within the wide scatter of measurements for three crystals and 35% under the one measurement for a fourth, the gaps of 11 monolayers were on average a fifth narrower than tunnelling spectra give on a substrate (which itself narrows them), and the ionisation energies of three dichalcogenides were within 0.15 eV of the usual values on a substrate, so that with the narrow gaps their affinities came out 0.4 to 0.6 eV too large, while wide-gap BN's ionisation energy was 1.5 eV too small. Those tests were all without HSE06."}, "notes": ["The gap is called direct or indirect in the zone of the layer's magnetic cell.", "Here k is in the reciprocal vectors of the layer's cell.", "The layer's other figures leave out spin–orbit coupling.", "The free layer keeps the order of spins that it has within the crystal, and no other was tried.", "The layer was relaxed with about 14 Å of vacuum between its images, keeping its symmetry, and wasn't tested for distortions or unstable vibrations. Its cell is converged to about 0.3% by its stress, with any steps made between relaxations in fixed cells.", "The space group and the ground state are the bulk crystal's, as are the sizes of the errors in the later notes, though their warnings about the method hold for the layer too.", "The remaining notes are on the crystal's structure and ground state.", "Without a U, the gap in r²SCAN+rVV10 of a compound with moments on an open d shell can be several times too narrow.", "With spin–orbit coupling a gap in r²SCAN+rVV10 is usually too narrow, so it needn't be nearer the real one than the gap without.", "r²SCAN+rVV10 can choose the wrong magnetic order, or give one to a crystal that really has none."], "caution": "Some of these results are doubtful; see the notes after them.", "structure": {"free_layer": {"layer_group_in_its_standard_setting": "p-1", "cell": {"a": 7.045, "b": 7.989, "gamma": 93.99}, "columns": ["element", "x", "y", "height_Å", "moment_within_its_sphere_μB"], "atoms": [["Au", 0.0, 0.0, 0.0, 0.61], ["Au", 0.5, 0.5, 0.0, -0.61], ["Sn", 0.0, 0.5, 0.0, 0.0], ["Sn", 0.5, 0.0, 0.0, 0.0], ["F", 0.1588, 0.5218, -1.544, 0.01], ["F", 0.6588, 0.0218, -1.544, -0.01], ["F", 0.2616, 0.0418, -1.04, 0.08], ["F", 0.7616, 0.5418, -1.04, -0.08], ["F", 0.4537, 0.7528, -0.371, -0.07], ["F", 0.9537, 0.2528, -0.371, 0.07], ["F", 0.0463, 0.7472, 0.371, 0.07], ["F", 0.5463, 0.2472, 0.371, -0.07], ["F", 0.2384, 0.4582, 1.04, -0.08], ["F", 0.7384, 0.9582, 1.04, 0.08], ["F", 0.3412, 0.9782, 1.544, -0.01], ["F", 0.8412, 0.4782, 1.544, 0.01]], "relaxed_in": "r²SCAN+rVV10"}, "bulk_crystal": {"cell": {"a": 5.107, "b": 4.966, "c": 5.602, "alpha": 69.22, "beta": 86.57, "gamma": 60.28}, "sites": [["Au", "1a", 0, 0, 0], ["Sn", "1f", 0.5, 0, 0.5], ["F", "2i", 0.1342, 0.129, 0.2741], ["F", "2i", 0.2233, 0.2114, 0.7306], ["F", "2i", 0.4745, 0.4145, 0.285]], "relaxed_in": "r²SCAN+rVV10", "starting_structure": "a calculated one from the Alexandria database"}}, "values": {"exfoliation_energy_meV_per_Å2": 25.7, "exfoliation_energy_meV_per_atom": 92, "layer_band_gap_eV": 1.54, "layer_gap_is_direct": null, "layer_least_direct_gap_eV": 1.57, "layer_least_direct_gap_at": "k = (0.5, 0)", "layer_band_gap_hse06_eV": 3.08, "layer_band_gap_with_spin_orbit_eV": 1.41, "layer_ionisation_energy_eV": 8.46, "layer_electron_affinity_eV": 6.93, "layer_magnetic_order": "antiferromagnetic", "layer_thickness_between_outermost_nuclei_Å": 3.09, "layer_strain_when_freed_percent": {"least": -4.3, "greatest": 2.7}, "layer_spacing_in_the_crystal_Å": 4.0, "shortest_contact_between_layers_Å": 2.66}, "ground_state": {"method": "r²SCAN+rVV10", "program": "dft", "energy_above_hull_meV_per_atom": 29, "magnetic_order": "antiferromagnetic"}, "notes_on_the_results": {"notes": ["The layer's gap comes out indirect, with its valence top at Γ and its conduction bottom at k = (0.5, −0.5), but by under 0.1 eV, too little for the method to settle.", "In HSE06, by the DFT code, at the same positions and without spin–orbit coupling, the layer's gap is 3.08 eV. The crystal's gap in HSE06 is 3.12 eV.", "In the DFT code's r²SCAN+rVV10, the layer's gap is 1.41 eV with spin–orbit coupling and 1.54 eV without. The run with the coupling was started with the spins along the layer's normal.", "The cell given is the layer's magnetic one, with 2 times the area of its chemical cell.", "The shortest contact between the crystal's layers is Au–F, which may be partly a chemical bond, unlike those in the van der Waals crystals of our tests."]}, "run_times": {"this_property": ["r²SCAN+rVV10 single point, 13 runs (16 atoms, spin-polarised): from 8 s to 13 s (both of those: 63 k-points) on 16 vCPUs (AMD EPYC), summing to 2.2 min.", "r²SCAN+rVV10 relaxation in a fixed cell, 10 runs (16 atoms, 9 k-points, spin-polarised, cell with vacuum): from 13 s (3 steps) to 25 s (7 steps) on 16 vCPUs (AMD EPYC), summing to 2.8 min.", "r²SCAN+rVV10 single point with band energies, 5 runs (16 atoms, spin-polarised, cell with vacuum): from 14 s (9 k-points, bands at 13 k-points) to 53 s (12 k-points, bands at 83 k-points) on 16 vCPUs (AMD EPYC), summing to 3.0 min.", "HSE06 single point with band energies (16 atoms, 9 k-points, bands at 2 k-points, spin-polarised, cell with vacuum): 34 s on 32 vCPUs (AMD EPYC).", "HSE06 single point with band energies (16 atoms, 40 k-points, bands at 4 k-points, spin-polarised): 64 s on 16 vCPUs (AMD EPYC).", "r²SCAN+rVV10+SOC single point with band energies, 2 runs (16 atoms, 9 k-points, cell with vacuum): 2.8 min (bands at 13 k-points) and 5.5 min (with a search for the band edges over many further k-points) on 16 vCPUs (AMD EPYC).", "Together these used 4.9 vCPU-hours."]}}